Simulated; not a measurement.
{"formula": "BaMgAgAs2", "space_group": "I-4m2", "property": "orbital make-up of the electronic states", "method": {"name": "r²SCAN, with Löwdin's projections of the states", "program": "our DFT code", "known_error": "In our tests on 61 crystals, our DFT code and VASP agreed within 0.05 eV on a centre and 1 point on a share nine times in ten, but another choice of orbitals often changes a share by 10 to 60% of itself, and typically moves a centre by 0.1 eV, or by 0.3 for an early metal's d and 0.7 for a metal's p."}, "notes": ["Our DFT code projects the states on free atoms' orbitals, made orthogonal by Löwdin's method, and our own script averages over energy, so counts and shares are approximate.", "A shell's centre is the mean energy of the middle 80% of its filled states, over all its element's atoms, and its marks are the means around their 10% and 90% points. Its count includes its share of the bonds, so a formally empty shell has one too.", "Energies are from the Fermi level, and states are counted down to −12 eV, or −17 for Ba 5p, As 4s and As 4p. A shell may have gaps between its marks, so its centre is a mean and needn't be a level. Weight in a distant band can pull a mark far out, and the centre too.", "Densities of states are of both spins, and are converged to about 5%, except beside narrow peaks and in dips. Those at the Fermi level are averaged over about 0.1 eV, so beside a steep edge they take in its tail.", "The rest of the states lies in shells that aren't named, such as most elements' outer s, or in no orbital, as between the atoms. Most metals' empty p shells aren't projected on, so their neighbours' counts and shares take in part of that weight.", "The empty d shell of Ba is projected on for the shares, and not for the counts.", "The d shell of Ba is wide enough to take in part of the neighbours' states, so its weight at the Fermi level can be too high.", "These states are calculated without spin–orbit coupling, which would split Ba 5p."], "structure": {"cell": {"a": 4.362, "c": 12.857}, "sites": [["Ba", "2a", 0, 0, 0], ["Mg", "2c", 0, 0.5, 0.25], ["Ag", "2d", 0, 0.5, 0.75], ["As", "4e", 0, 0, 0.3728]], "relaxed_in": "r²SCAN", "starting_structure": "a calculated one from the Alexandria database"}, "values": {"filled_shells": {"Ba 5p": {"electrons_per_atom": 6.0, "centre_eV": -13.54, "lower_mark_eV": -13.8, "upper_mark_eV": -12.9}, "Ag 4d": {"electrons_per_atom": 9.8, "centre_eV": -4.67, "lower_mark_eV": -5.1, "upper_mark_eV": -3.1}, "As 4s": {"electrons_per_atom": 1.8, "centre_eV": -10.47, "lower_mark_eV": -11.1, "upper_mark_eV": -6.8}, "As 4p": {"electrons_per_atom": 4.5, "centre_eV": -2.24, "lower_mark_eV": -4.7, "upper_mark_eV": -0.4}}, "states_at_the_fermi_level_per_eV_per_atom": 0.45, "mean_states_per_eV_per_atom_in_ranges_from_the_fermi_level": {"−1.5 to 0 eV": 0.51, "−0.3 to 0 eV": 0.58, "0 to 0.3 eV": 0.38, "0 to 1.5 eV": 0.15}, "shares_at_the_fermi_level_percent": {"As 4p": 75, "Ba 5d": 8, "Ag 4d": 8, "As 4s": 1, "the rest": 7}, "states_at_the_fermi_level_per_eV_per_atom_of_its_element": {"Ba 5d": 0.19, "Ag 4d": 0.18, "As 4s": 0.014, "As 4p": 0.84}}, "ground_state": {"method": "r²SCAN", "program": "our DFT code", "energy_above_hull_meV_per_atom": 72, "magnetic_order": "none"}, "notes_on_the_results": {"notes": ["Within 1.5 eV of the Fermi level the density of states, per eV and atom and averaged over about 0.1 eV, is highest (0.72) at the lower end of that range. Within 1.5 eV of the Fermi level it is lowest (0.058) at +1.35 eV."]}, "run_times": {"this_property": ["Our DFT code, r²SCAN single point with density of states, 2 runs (5 atoms, 9×9×9 k-mesh, 16×16×16 k-mesh for the density of states): 20 to 23 s each on 16 vCPUs (AMD EPYC).", "Of these, the runs added for the analysis of the shells (methods run: r²SCAN) used 5.3 vCPU-minutes.", "Of these, the runs added for the analysis of the Fermi level (methods run: r²SCAN) used 6.1 vCPU-minutes.", "A calculation may also rest on runs that weren't added for it."]}}